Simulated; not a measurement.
{"formula": "Tl3Bi2SbTe6", "space_group": "C2/m", "property": "orbital make-up of the electronic states", "method": {"name": "r²SCAN+rVV10, with Löwdin's projections of the states", "program": "our DFT code", "known_error": "In our tests on 61 crystals, our DFT code and VASP agreed within 0.05 eV on a centre and 1 point on a share nine times in ten, but another choice of orbitals often changes a share by 10 to 60% of itself, and typically moves a centre by 0.1 eV, or by 0.3 for an early metal's d and 0.7 for a metal's p."}, "notes": ["Our DFT code projects the states on free atoms' orbitals, made orthogonal by Löwdin's method, and our own script averages over energy, so counts and shares are approximate.", "A shell's centre is the mean energy of the middle 80% of its filled states, over all its element's atoms, and its marks are the means around their 10% and 90% points. Its count includes its share of the bonds, so a formally empty shell has one too.", "Energies are from the valence-band top, and states are counted down to −17 eV. A shell may have gaps between its marks, so its centre is a mean and needn't be a level. Weight in a distant band can pull a mark far out, and the centre too.", "The shares of the highest filled and the lowest empty state are means over any states that are degenerate with them. Those within 0.3 eV can differ, since a flatter band nearby can outweigh that state.", "The rest of the states lies in shells that aren't named, such as most elements' outer s, or in no orbital, as between the atoms.", "These states are calculated without spin–orbit coupling, which would split Bi 6p, Sb 5p, Te 5p and Tl 6p, and could mix or swap the make-up of the band edges.", "The remaining notes are on the crystal's structure and ground state.", "The ground state's two gaps alone don't show whether spin–orbit coupling has inverted the bands.", "Without spin–orbit coupling, the gap in r²SCAN+rVV10 of a compound of Pb, Bi or Po can be far wider than the real one, as it is in PbTe and Bi₂Te₃.", "With spin–orbit coupling a gap in r²SCAN+rVV10 is usually too narrow, unless the bands are inverted, so it needn't be nearer the real one than the gap without."], "structure": {"cell": {"a": 7.783, "b": 13.482, "c": 8.245, "beta": 108.33}, "sites": [["Tl", "2a", 0, 0, 0], ["Tl", "4g", 0, 0.33, 0], ["Bi", "4h", 0, 0.1662, 0.5], ["Sb", "2d", 0, 0.5, 0.5], ["Te", "4i", 0.2478, 0, 0.7259], ["Te", "8j", 0.238, 0.3362, 0.7233]], "relaxed_in": "r²SCAN+rVV10", "starting_structure": "a calculated one from the Alexandria database"}, "values": {"filled_shells": {"Tl 6s": {"electrons_per_atom": 1.9, "centre_eV": -5.22, "lower_mark_eV": -6.6, "upper_mark_eV": -1.2}, "Tl 6p": {"electrons_per_atom": 1.2, "centre_eV": null, "lower_mark_eV": null, "upper_mark_eV": -1.3}, "Bi 6s": {"electrons_per_atom": 2.0, "centre_eV": -11.04, "lower_mark_eV": -13.0, "upper_mark_eV": -4.9}, "Bi 6p": {"electrons_per_atom": 2.6, "centre_eV": null, "lower_mark_eV": null, "upper_mark_eV": -2.0}, "Sb 5s": {"electrons_per_atom": 1.9, "centre_eV": -8.86, "lower_mark_eV": -12.1, "upper_mark_eV": -1.8}, "Sb 5p": {"electrons_per_atom": 2.7, "centre_eV": null, "lower_mark_eV": null, "upper_mark_eV": -2.1}, "Te 5s": {"electrons_per_atom": 1.8, "centre_eV": -11.05, "lower_mark_eV": -12.5, "upper_mark_eV": -7.8}, "Te 5p": {"electrons_per_atom": 4.3, "centre_eV": -2.47, "lower_mark_eV": -5.5, "upper_mark_eV": -0.9}}, "shares_within_0.3_eV_of_the_valence_band_top_percent": {"Te 5p": 61, "Tl 6s": 18, "Bi 6p": 5, "Sb 5s": 3, "Sb 5p": 3, "Te 5s": 2, "Tl 6p": 2, "Bi 6s": 2, "the rest": 2}, "shares_within_0.3_eV_of_the_conduction_band_bottom_percent": {"Bi 6p": 31, "Te 5p": 18, "Sb 5p": 17, "Te 5s": 16, "Tl 6p": 14, "Tl 6s": 1, "the rest": 3}, "shares_of_the_highest_filled_state_percent": {"Te 5p": 65, "Tl 6s": 21, "Sb 5s": 6, "Bi 6s": 4, "Te 5s": 1, "the rest": 3}, "shares_of_the_lowest_empty_state_percent": {"Bi 6p": 35, "Te 5s": 21, "Sb 5p": 18, "Tl 6p": 15, "Te 5p": 7, "the rest": 3}}, "ground_state": {"method": "r²SCAN+rVV10", "program": "our DFT code", "energy_above_hull_meV_per_atom": 1, "magnetic_order": "none"}, "notes_on_the_results": {"notes": ["Part of Tl 6p lies far down, among the s bands, which pull its lower mark down to −11.6 eV, and can pull its centre too, which comes out at −4.16 eV, so neither is given as a value.", "Part of Bi 6p lies far down, among the s bands, which pull its lower mark down to −9.0 eV, and can pull its centre too, which comes out at −3.75 eV, so neither is given as a value.", "Part of Sb 5p lies far down, among the s bands, which pull its lower mark down to −8.9 eV, and can pull its centre too, which comes out at −3.86 eV, so neither is given as a value."]}, "run_times": {"this_property": ["Our DFT code, r²SCAN+rVV10 single point with density of states (12 atoms, 100 k-points, 567-point k-mesh for the density of states): 41 s on 16 vCPUs (AMD EPYC)."]}}